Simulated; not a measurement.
{"formula": "Rb2SrThS4", "space_group": "P2/m", "property": "self-trapping of a carrier as a small polaron", "of": {"carrier": "electron"}, "method": {"name": "r²SCAN+rVV10 supercell at one k-point, searched from several distortions in PBEsol, with the carrier's self-interaction avoided by taking its energy from an orbital of the distorted, neutral cell and its forces from a run with a twentieth of it, and corrected for the cell's size", "program": "VASP 6.6.1, with our DFT code for the permittivities, and pydefect 0.10.1 for the correction", "known_error": "In 34 cases in oxides and halides, of which only three were free holes, it agreed with measurement on whether a carrier traps itself."}, "notes": ["The values leave out spin–orbit coupling.", "The remaining notes are on the crystal's structure and ground state.", "The gap in r²SCAN+rVV10 is typically 20 to 30% too narrow, by our tests."], "structure": {"cell": {"a": 7.405, "b": 4.277, "c": 7.987, "beta": 107.87}, "sites": [["Rb", "1a", 0, 0, 0], ["Rb", "1e", 0.5, 0.5, 0], ["Sr", "1f", 0, 0.5, 0.5], ["Th", "1g", 0.5, 0, 0.5], ["S", "2m", 0.2556, 0, 0.701], ["S", "2n", 0.2831, 0.5, 0.3007]], "relaxed_in": "r²SCAN+rVV10", "starting_structure": "a calculated one from the Alexandria database"}, "values": {"trapping_energy_eV": 0.0}, "ground_state": {"method": "r²SCAN+rVV10", "program": "our DFT code", "energy_above_hull_meV_per_atom": 1, "magnetic_order": "none"}, "notes_on_the_results": {"notes": ["The supercell has 48 atoms, and its images lie 11.3 Å apart. In that cell, at one mean-value k-point, away from Γ, VASP relaxed four starting distortions with PBEsol, and then with r²SCAN+rVV10 the lowest that stayed localised. In r²SCAN+rVV10, at that k-point, the undistorted cell's lowest empty orbital is 80% on Th, 9% on Rb and 8% on S, counting only what lies within spheres about the atoms, which would miss much of it if it is s-like. The electron's level is the energy of the lowest empty orbital of the distorted, neutral cell.", "A localised electron is only metastable, and costs 0.01 eV more than a free one at the conduction-band bottom. So the trapping energy is given as 0, though that cost is within this method's error. Its level lies 0.39 eV below that edge, and the distortion costs 0.40 eV.", "The carrier is shared by two Th, which close from 4.28 to 4.12 Å and hold 35% and 32% of its orbital.", "These energies already include pydefect's correction for the cell's small size, mostly for the ions' polarisation beyond it. It lowers the electron's energy by 0.22 eV and deepens its level by 0.45 eV, but those parts depend on the supercell, and only the totals belong to the crystal. The correction uses a high-frequency permittivity of 3.6 to 4.4 by axis, and a static permittivity of 7.2 to 12.3 by axis.", "A starting distortion around a single atom was calculated for Th and Rb, and for no other element. Much of the conduction-band bottom lies on Th, whose 5f levels r²SCAN+rVV10 puts too low, so the result is less certain than usual."]}, "run_times": {"this_property": ["Our DFT code, r²SCAN single point, 2 runs (8 atoms): 8 s (36 k-points) and 12 s (168 k-points) on 4 vCPUs.", "Our DFT code, r²SCAN single point with band energies, 2 runs (8 atoms, 36 k-points): 12 s (bands at 30 k-points) and 15 s (bands at 108 k-points) on 4 vCPUs (AMD EPYC).", "Our DFT code, r²SCAN DFPT Γ-point phonons, permittivity and Born charges with their ground state (8 atoms, 60 k-points, further k-points of its own for the field's response): 36 s on 16 vCPUs (Intel Xeon).", "pydefect, finite-size charge corrections, 5 runs: 2 to 6 s each on 4 vCPUs (AMD EPYC), summing to 22 s."]}}